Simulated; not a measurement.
{"formula": "EuS", "space_group": "Fm-3m", "property": "relaxed structure and ground state", "method": {"name": "r²SCAN+D4", "program": "dft", "in_general": "The crystal is relaxed with density functional theory in a plane-wave PAW code, using r²SCAN+D4, with spin. That is r²SCAN, a meta-GGA functional, with the D4 correction for dispersion forces. DFT starts from a learned potential's guess (PET-MAD or PET-OMat) where that lies near the starting structure, and from the starting structure too where the guess goes far. A few collinear magnetic orders are tried wherever a moment survives, and the relaxation keeps the starting symmetry unless such an order lowers it. All this is at 0 K, for perfectly ordered crystals, without zero-point energy, spin–orbit coupling or a Hubbard U. D4 adds an attraction between pairs of atoms, whose strength goes by their elements, their numbers of neighbours and their estimated charges, and a term for triples. For many elements the pairs' strength can change abruptly with the number of neighbours, which put steps of up to 40 meV per atom in the energies of their measured crystals as we scaled the cells. Such steps turned up with Be, Na, Mg, K, Ca, Cr, Mn, Fe, Co, Ni, Rb, Sr, Tc, Ru, Pd, In, Sn, Cs, Ba, Eu, Re, Os, Tl and Pb, though seldom with some of them. Smaller ones, of up to about 7 meV per atom, also turned up with some of the other elements, most often Mo and W.", "caveats": ["r²SCAN can make the volume of a compound of divalent Eu 5% too small. It also binds trivalent Eu too weakly, by about 0.6 eV for each Eu atom beyond its usual error, in our test against measurement.", "The ground state's runs didn't search the filling of the open d or f shell, so a state of lower energy, perhaps with a gap, may have been missed."]}, "notes": ["r²SCAN can make the volume of a compound of divalent Eu 5% too small. It also binds trivalent Eu too weakly, by about 0.6 eV for each Eu atom beyond its usual error, in our test against measurement.", "The dispersion term of r²SCAN+D4 can change abruptly with an atom's number of neighbours. As we scaled measured crystals' cells, this put steps of up to 4 meV per atom in the energies of some with Eu. We didn't check this crystal or its elements' references for such a step. One could make its cell and energy wrong."], "structure": {"cell": {"a": 5.85}, "sites": [["Eu", "4a", 0, 0, 0], ["S", "4b", 0.5, 0.5, 0.5]], "relaxed_in": "r²SCAN+D4", "starting_structure": "a measured one from the Crystallography Open Database", "before_relaxation": {"space_group": "Fm-3m", "cell": {"a": 5.969}, "sites": [["Eu", "4a", 0, 0, 0], ["S", "4b", 0.5, 0.5, 0.5]]}}, "values": {"volume_Å3_per_atom": 25.02, "density_g_per_cm3": 6.11, "formation_energy_eV_per_atom": -2.487, "band_gap_eV": 0.0, "magnetic_order": "ferromagnetic", "net_spin_moment_μB_per_formula_unit": 6.99, "largest_atomic_spin_moment_μB": 6.79}, "measured": ["Measured at an unlisted temperature: a = 5.969 Å (Nowacki, Zeitschrift für Kristallographie, 1938; COD 8104348). Cells that old were often given in kX units, and so may be 0.2% too short. The relaxed volume is 5.9% smaller."], "notes_on_the_results": {"notes": ["Relaxed EuS: space group Fm-3m, 2 atoms in the primitive cell, 25.02 Å³ per atom, 6.11 g/cm³", "Neighbours: Eu has 6 S at 2.92 Å [EuS₆ octahedron]. S has 6 Eu at 2.92 Å.", "Formation energy: −2.487 eV per atom, from distorted bcc Eu (space group Cmme, antiferromagnetic in r²SCAN+D4) and orthorhombic S₈ (space group Fddd).", "Magnetism: ferromagnetic, with a net moment of 6.99 μB per formula unit (μ₀M = 1.629 T). The pairs that S bridges at over 140° are Eu–S–Eu at 5.85 Å (180°). The moments within atomic spheres, whose radii are about 0.4 of each atom's shortest bond and so grow with it, are Eu 6.79, S −0.07 μB.", "This is the lowest state found from five collinear starts. On the structure relaxed from parallel spins, rougher runs with fewer k-points give the states these energies in meV per Eu, by the share of Eu–Eu pairs that are opposed: parallel, 0; 1/4 at 4.14 Å and half at 5.85 Å, +14.6; 2/3 at 4.14 Å and none at 5.85 Å, +27; half at 4.14 Å and all at 5.85 Å, +29. With each relaxed and with the full k-points, the best other state of short period lies 27 meV per Eu higher. An order that turns over less often, as with two layers up and two down, or unevenly, as with one spin in four, lies closer to parallel spins, at +14.5 meV per Eu with the full k-points, but isn't counted as the best other state. The list leaves out further states, from +33 up.", "Band gap (r²SCAN+D4): none, as the valence and conduction bands overlap, by at least 0.17 eV. The density of states at the Fermi level, averaged over about 0.1 eV, is 0.35 per eV per atom. Its spin polarisation is 85%, in favour of the majority spin. It isn't a half-metal: the minority spin has a gap of 2.75 eV, but the Fermi level lies 0.10 eV above it. But r²SCAN puts europium's filled 4f states too high, which often closes a gap, and makes what is said of the two spins unreliable. The electrons here nearly fill whole bands, so the real crystal may well be a semiconductor."], "on_the_method": {"caveats": ["The density of states at the Fermi level, averaged over about 0.1 eV, is 0.35 per eV per atom. Its spin polarisation is 85%, in favour of the majority spin. It isn't a half-metal: the minority spin has a gap of 2.75 eV, but the Fermi level lies 0.10 eV above it. But r²SCAN puts europium's filled 4f states too high, which often closes a gap, and makes what is said of the two spins unreliable."]}}, "run_times": {"this_calculation": ["r²SCAN+D4 single point, 7 runs (spin-polarised): from 4 s (2 atoms, 10×10×10 k-mesh, light settings) to 93 s (8 atoms, 432 k-points, light settings) on 4 vCPUs (Intel Xeon), summing to 3.3 min.", "r²SCAN+D4 single point (8 atoms, 1,024 k-points, spin-polarised): 17 s on 16 vCPUs (Intel Xeon).", "r²SCAN+D4 relaxation, 2 runs (2 atoms, spin-polarised): 54 s (12×12×12 k-mesh, 4 steps) and 87 s (16×16×16 k-mesh, 3 steps) on 4 vCPUs (Intel Xeon).", "r²SCAN+D4 relaxation (4 atoms, 2,048 k-points, spin-polarised, 4 steps): 2.6 min on 16 vCPUs (Intel Xeon).", "r²SCAN+D4 single point with band energies, 2 runs (2 atoms, 16×16×16 k-mesh, spin-polarised): 18 s (bands at 145 k-points) and 30 s (bands at 5 k-points) on 4 vCPUs (Intel Xeon).", "Together these used 71 vCPU-minutes."]}}